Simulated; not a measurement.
{"formula": "RbSi2O4(OH)", "space_group": "Pna2_1", "property": "spin–orbit splittings at the band edges", "method": {"name": "r²SCAN with spin–orbit coupling", "program": "dft", "known_error": "In our tests on 11 semiconductors with no atom heavier than tellurium, r²SCAN's split-off energies were typically 5% under the measured ones (in Carrier and Wei, arXiv:cond-mat/0403409), while its gaps are usually too narrow, and its spin splittings have had only one test against measurement (Sakano et al., arXiv:1205.3005)."}, "notes": ["The bands, and so the gap, were made self-consistent with spin–orbit coupling, with no atom moved.", "Coordinates of k are in the reciprocal axes of the conventional cell.", "The remaining notes are on the crystal's structure and ground state.", "The gap in r²SCAN is typically 20 to 30% too narrow, by our tests."], "structure": {"cell": {"a": 12.805, "b": 4.804, "c": 8.29}, "sites": [["Rb", "4a", 0.0365, 0.032, 0], ["H", "4a", 0.0139, 0.5175, 0.2518], ["Si", "4a", 0.1861, 0.5105, 0.6896], ["Si", "4a", 0.1922, 0.5064, 0.3154], ["O", "4a", 0.0773, 0.6371, 0.7413], ["O", "4a", 0.0831, 0.6412, 0.2593], ["O", "4a", 0.1901, 0.4021, 0.502], ["O", "4a", 0.2154, 0.2358, 0.798], ["O", "4a", 0.2174, 0.2333, 0.2062]], "relaxed_in": "r²SCAN", "starting_structure": "a guess, made by putting other elements into another crystal's structure, and relaxing or resizing it with learned potentials"}, "values": {"r²SCAN_gap_without_the_coupling_eV": 5.6, "r²SCAN_gap_with_the_coupling_eV": 5.6, "valence_top_at": "near k = (0.17, 0, 0)", "conduction_bottom_at": "Γ", "valence_spin_splitting_meV": 1, "valence_spin_splitting_coefficient_α_eV_Å": "under 0.05", "conduction_spin_splitting_meV": 0, "conduction_spin_splitting_coefficient_α_eV_Å": "under 0.05"}, "ground_state": {"method": "r²SCAN", "program": "dft", "energy_above_hull_meV_per_atom": 0, "magnetic_order": "none"}, "notes_on_the_results": {"notes": ["Without the coupling, neither edge is a threefold level that lies clear of the other bands, so no split-off energy is given.", "Spins at the valence edge: the band's two branches lie 1.2 meV apart. The edge lies 0.082 Å⁻¹ from Γ, where time reversal makes them meet, and 1.1 meV higher than the band there. Near Γ they have no splitting that is linear in k, or one with a coefficient under 0.05 eV Å. The fit gives about 0.007, which is too small to be resolved here.", "Spins at the conduction edge: the band's two branches lie within 1 meV of each other. Near Γ they have no splitting that is linear in k, or one with a coefficient under 0.05 eV Å."]}, "run_times": {"this_property": ["r²SCAN+SOC single point with band energies (36 atoms, 24 k-points, with a search for the band edges over many further k-points): 3.2 min on 16 vCPUs (Intel Xeon)."]}}